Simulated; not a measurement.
{"formula": "PbPuO4", "space_group": "Pbcm", "property": "Bader charges", "method": {"name": "r²SCAN+U (U = 1 eV on Pu), with Bader's analysis of the density", "program": "our DFT code", "known_error": "In our tests on over 100 crystals, our DFT code's and VASP's mean charges of an element differed by 0.01 e in the median, and by about 0.3 e at most, in perchlorates, where our DFT code's match a calculation with all the electrons."}, "notes": ["Sites are numbered by element in the order of the structure's list, and are given only where an element's atoms differ by 0.05 e or more.", "A Bader charge is not an oxidation state: in a salt it's usually smaller, and in an alloy it also counts how the atoms share the space.", "Our own script averages the atoms' charges, and gives any maximum of the density on a bond between two like atoms of a non-metal or metalloid to those atoms.", "The values leave out spin–orbit coupling.", "The remaining notes are on the crystal's structure and ground state.", "With spin–orbit coupling a gap in r²SCAN+U is usually too narrow, so it needn't be nearer the real one than the gap without.", "r²SCAN+U can choose the wrong magnetic order, or give one to a crystal that really has none."], "caution": "The crystal's structure or ground state is in some doubt; see the notes after the results.", "structure": {"cell": {"a": 5.401, "b": 8.012, "c": 8.248}, "sites": [["Pb", "4d", 0.4794, 0.2025, 0.25], ["Pu", "4a", 0, 0, 0], ["O", "4c", 0.1737, 0.25, 0], ["O", "4d", 0.138, 0.5366, 0.25], ["O", "8e", 0.2932, 0.583, 0.5808]], "relaxed_in": "r²SCAN+U (U = 1 eV on Pu)", "starting_structure": "a guess, made by putting other elements into another crystal's structure, and relaxing or resizing it with learned potentials"}, "values": {"mean_charges_e": {"Pb": 1.5, "Pu": 2.7, "O": -1.05}, "charges_of_unlike_sites_e": {"O1": -1.15, "O2": -1.15, "O3": -0.95}, "mean_basin_volumes_Å3": {"Pb": 20.5, "Pu": 14.0, "O": 13.7}}, "ground_state": {"method": "r²SCAN+U", "program": "our DFT code", "energy_above_hull_meV_per_atom": 112, "magnetic_order": "ferromagnetic"}, "notes_on_the_results": {"notes": ["The remaining notes are on the crystal's structure and ground state.", "The ground state's moments on plutonium are the spins alone, without the orbital moments that spin–orbit coupling brings. The real moments on plutonium, and their order, may be quite different, or they may vanish."]}, "run_times": {"this_property": ["Our DFT code, r²SCAN+U single point with Bader charges (24 atoms, 128 k-points, spin-polarised): 1.7 min on 16 vCPUs (Intel Xeon)."]}}